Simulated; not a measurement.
{"formula": "LaMn2AmO6", "space_group": "Pmc2_1", "property": "Bader charges", "method": {"name": "r²SCAN+U (U = 1.7 eV on Mn), with Bader's analysis of the density", "program": "our DFT code", "known_error": "In our tests on over 100 crystals, our DFT code's and VASP's mean charges of an element differed by 0.01 e in the median, and by about 0.3 e at most, in perchlorates, where our DFT code's match a calculation with all the electrons."}, "notes": ["A Bader charge is not an oxidation state: in a salt it's usually smaller, and in an alloy it also counts how the atoms share the space.", "Our own script averages the atoms' charges, and gives any maximum of the density on a bond between two like atoms of a non-metal or metalloid to those atoms.", "The values leave out spin–orbit coupling.", "The remaining notes are on the crystal's structure and ground state.", "Nearly all the compounds of Am from which the hull is built are copies of like elements' compounds, so a missing competing phase is likelier than usual.", "A partly filled 5f shell has several states in r²SCAN, and a calculation can end in one that is up to 0.1 eV per atom above the lowest, with another gap and another ranking of the magnetic orders. In our tests against measurement, r²SCAN bound trivalent americium too weakly, by about 0.8 eV for each Am atom, and tetravalent by 0.4. So it can make americium divalent where it really isn't.", "The ground state's moments on americium are the spins alone, without the orbital moments that spin–orbit coupling brings. In trivalent americium, the usual kind, the orbital moment cancels the spin, so americium may really have no moment.", "r²SCAN puts the filled 5f levels of americium too high and the empty ones too low, so the real gap may be much wider than r²SCAN's, as it was by 1.5 to 2 eV in our tests of three dioxides.", "With spin–orbit coupling a gap in r²SCAN+U is usually too narrow, so it needn't be nearer the real one than the gap without.", "r²SCAN+U can choose the wrong magnetic order, or give one to a crystal that really has none."], "structure": {"cell": {"a": 7.644, "b": 5.471, "c": 5.82}, "sites": [["La", "2a", 0, 0.2398, 0], ["Mn", "4c", 0.2535, 0.2496, 0.4409], ["Am", "2b", 0.5, 0.2576, 0.878], ["O", "2a", 0, 0.3254, 0.4249], ["O", "2b", 0.5, 0.161, 0.4665], ["O", "4c", 0.2142, 0.037, 0.7582], ["O", "4c", 0.2948, 0.4624, 0.1213]], "relaxed_in": "r²SCAN+U (U = 1.7 eV on Mn)", "starting_structure": "a guess, made by putting other elements into another crystal's structure, with its cell estimated from like compounds, by learned potentials and a fit to DFT's volumes"}, "values": {"mean_charges_e": {"La": 2.15, "Mn": 1.79, "Am": 2.1, "O": -1.31}, "mean_basin_volumes_Å3": {"La": 17.4, "Mn": 7.7, "Am": 16.8, "O": 12.0}}, "ground_state": {"method": "r²SCAN+U", "program": "our DFT code", "energy_above_hull_meV_per_atom": 13, "magnetic_order": "ferrimagnetic"}, "run_times": {"this_property": ["Our DFT code, r²SCAN+U single point with Bader charges (20 atoms, 392 k-points, spin-polarised): 3.6 min on 16 vCPUs (Intel Xeon)."]}}